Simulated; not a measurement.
{"formula": "CaSnO3", "space_group": "R-3", "property": "vacancy", "of": {"defect": "O vacancy", "charge": 0}, "method": {"name": "r²SCAN supercell, relaxed in a fixed cell", "program": "dft", "known_error": "In 25 pure metals the vacancy's energy was 0.3 eV from the measured one on average and up to 1.1 eV off, and O's in twelve oxides 0.8 eV and up to 1.9; no alloy or metallic compound was checked, and of magnetic compounds only two oxides, whose O vacancies were 0.3 and 0.9 eV too high."}, "notes": ["It is in a supercell of 80 atoms that repeats every 11.0 Å.", "In the compound the chemical potential of O is at most its element's, and wherever it is lower, the vacancy costs less by as much.", "Only the neutral defect was calculated, though in a crystal with a gap a charged one may cost less.", "The values leave out spin–orbit coupling.", "The remaining notes are on the crystal's structure and ground state.", "A real form can lie above another if it is made at high pressure or temperature. DFT can also misrank two forms, as r²SCAN puts rutile above anatase, and hcp Co above bcc.", "The gap in r²SCAN is typically 20 to 30% too narrow, by our tests."], "values": {"formation_energy_with_its_atom_put_in_its_element_eV": 4.76, "the_same_with_no_atom_moved_eV": 5.15, "element_as": "O₂ molecules", "change_of_net_moment_muB": 0.0}, "structure": {"cell": {"a": 5.502, "c": 15.3}, "sites": [["Ca", "6c", 0, 0, 0.1376], ["Sn", "6c", 0, 0, 0.3456], ["O", "18f", 0.0195, 0.3885, 0.924]], "relaxed_in": "r²SCAN", "starting_structure": "a measured one from the Crystallography Open Database"}, "ground_state": {"method": "r²SCAN", "program": "dft", "energy_above_hull_meV_per_atom": 13, "magnetic_order": "none"}, "notes_on_the_results": {"notes": ["Relaxing moves the nearest atoms: 2 Sn by between 0.20 Å inwards and 0.06 Å outwards; 2 Ca by 0.07 Å outwards on average.", "The crystal's gap in r²SCAN is 3.79 eV, and the vacancy leaves 2.0 electrons in it, about 1.8 eV above the valence band.", "A learned potential (PET-OMat) gave DFT its first guess, and found no other low minimum by pushing the atoms around this vacancy.", "The remaining notes are on the crystal's structure and ground state.", "The crystal lies 13 meV per atom above another structure of this formula, a measured one (COD 9015404) in space group Pnma."]}, "run_times": {"this_property": ["The learned potential PET-OMat, relaxations of a supercell with a vacancy (79 atoms, 1 defect position): 40 s on 16 vCPUs (AMD EPYC).", "r²SCAN relaxation in a fixed cell, 2 runs (9 k-points): 44 s (80 atoms, 5 steps) and 51 s (79 atoms, 7 steps) on 16 vCPUs (AMD EPYC).", "r²SCAN single point, 4 runs (79 atoms): from 32 s (9 k-points) to 63 s (9 k-points, spin-polarised) on 16 vCPUs (AMD EPYC), summing to 3.5 min.", "r²SCAN single point, 2 runs (10 atoms): 7 s (72 k-points) and 9 s (128 k-points) on 4 vCPUs (AMD EPYC).", "Together these used 94 vCPU-minutes.", "Its runs, timed or not, include those on the perfect crystal, but not any shared ones behind its element's energy."]}}